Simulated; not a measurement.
{"formula": "Tl2ZnCoF6", "space_group": "Fm-3m", "property": "effective masses", "method": {"name": "r²SCAN+U without spin–orbit coupling or phonons, as the bare bands' conductivity masses, averaged over each edge's carriers at 300 K", "program": "The DFT code and BoltzTraP2 26.3.1"}, "notes": ["The distance to the next band is the least at one k-point, among the states within 0.1 eV of the edge.", "The masses are averaged over magnetic domains.", "Spin–orbit coupling on its heavy atoms can change the masses markedly.", "The moments are held in their order, which a real crystal may have lost at 300 K. Another order, even of nearly the same energy, can halve or double a heavy mass.", "Values are capped at 50 mₑ. A heavier mass is only rough, and the interpolation's noise can make it far too light.", "These masses can depend strongly on the U, and with the same U two codes differed by a quarter in one of our tests. Real carriers in such a crystal may hop as small polarons, which are left out.", "The remaining notes are on the crystal's structure and ground state.", "In our tests on five chlorides and bromides, the gap in r²SCAN with a U was up to 1.5 eV too narrow. We have tested no fluoride, whose gap may be several eV too narrow.", "r²SCAN+U can choose the wrong magnetic order, or give one to a crystal that really has none.", "With a U, an order of the d orbitals can distort a crystal far more than it really does."], "caution": "Some of these results are doubtful; see the notes after them.", "structure": {"cell": {"a": 8.259}, "sites": [["Tl", "8c", 0.25, 0.25, 0.25], ["Zn", "4a", 0, 0, 0], ["Co", "4b", 0.5, 0.5, 0.5], ["F", "24e", 0.2491, 0, 0]], "relaxed_in": "r²SCAN+U (U = 2.3 eV on Co)", "starting_structure": "a calculated one from the Alexandria database"}, "values": {"electron_mass_mₑ": "over 50", "electron_density_of_states_mass_mₑ": 20, "effective_density_of_conduction_states_at_300_K_per_cm3": 2.2e+21, "distance_to_the_next_conduction_band_of_its_spin_eV": 0.02, "hole_mass_mₑ": 9.0, "hole_density_of_states_mass_mₑ": 8.3, "effective_density_of_valence_states_at_300_K_per_cm3": 6e+20, "distance_to_the_next_valence_band_of_its_spin_eV": 0.0}, "ground_state": {"method": "r²SCAN+U", "program": "dft", "energy_above_hull_meV_per_atom": 2, "magnetic_order": "antiferromagnetic"}, "notes_on_the_results": {"notes": ["Electrons: 120 mₑ in all directions. Their density-of-states mass, with all bands and valleys, is 19.6 mₑ. At the edge's own wavevector, the next band of its spin lies 1.12 eV higher. Among the states within 0.1 eV of the edge, that vertical distance falls to about 0.02 eV.", "The magnetic cell is twice as large as the crystal's primitive cell. That folds the bands, so the next band can be the same one, brought from another wavevector.", "The remaining notes are on the crystal's structure and ground state.", "The crystal's relaxation began in space group I4/mmm with 10 atoms in the primitive cell, and ended within 0.03 Å of the higher symmetry of space group Fm-3m."], "on_the_method": {"known_error": "We have no test on magnets or on bands as narrow as its electrons' and holes', whose masses depend strongly on the functional and the U, and whose real carriers often hop as small polarons."}}, "run_times": {"this_property": ["r²SCAN+U single point with band energies, 5 runs (20 atoms, 216 k-points, spin-polarised): from 49 s (bands at 63 k-points) to 2.4 min (bands at 320 k-points) on 16 vCPUs (Intel Xeon), summing to 7.4 min.", "BoltzTraP2, band interpolation and Boltzmann transport (20 atoms, 18 bands, 489 irreducible k-points): 7 s on 4 vCPUs (AMD EPYC).", "Together these used 2.0 vCPU-hours."]}}